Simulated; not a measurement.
{"material": "Ir(111) on VN(001) (rock salt structure)", "family": "metal films on conducting carbides and nitrides", "design": {"metal": "Ir(111)", "substrate": "VN(001)"}, "interface": "Ir(111) on VN(001) (rock salt structure)", "metal_structure": "fcc", "model": "A clean film on a clean face, at 0 K. It is strained to a common cell with at least six of its atoms to a layer, and never to a smaller one or a multiple of that, even where the two lattices match, so it usually meets the face at many different sites. The work of adhesion is the work to part them, or twice the metal's surface energy if that is less. The contact angle follows from it by the Young–Dupré equation.", "method": "r²SCAN+rVV10 with PAW at 450 eV, in the DFT code. The learned potential PET-MAD searched for the face's reconstruction and the film's placing, and DFT relaxed the lowest that it found, with the ceramic's lower half held and the film's outer layers rigid. There is no dipole correction. Each material's crystal and surface energy, and an insulator's band edges, were calculated once beforehand, and aren't among this design's timed runs.", "check_against_measurements": {"summary": "The work of adhesion was compared with published wetting, mostly read at second hand (Samsonov 1980, Xiao 1996, Nicholas 1998, Frage 2002, and others). Nearly all is of liquid drops, whose works were divided by 0.78, the median ratio of the liquids' measured tensions to the calculated surface energies. Only six pairs on these crystals were scored, too few for a verdict. Changes between Ag, Cu, Co and Ni on TiN were 0.89 J/m² off, against 1.68 for predicting none. The one change of substrate was 2.7 J/m² off, against a single doubtful angle for Co on ZrN, so the least change is supported only for a change of metal. On TiN and TiC, Ag, Cu, Co and Sn came out 0.5 to 1.2 J/m² too high. Pairs that reacted in the laboratory or were disputed were left out, though some are allowed here, such as Co on TiC. The angle was not scored, and the height is unchecked. Those six are all on the rock salt structure. Two that were found later, Cu on Mo₂C and Ag on Ti₂SnC, were missed by 0.1 and 0.2 J/m². The second was calculated to wet fully, so its value is just twice silver's surface energy. The other structures are unchecked, as are films of Sb, Bi and compounds.", "properties": {"work of adhesion": {"bar": "missed, with an error in a change of 1.30 J/m² where at most 0.45 was allowed, on 4 independent changes where 8 were needed", "least_change_taken_as_resolved": "1.5 J/m²"}}}, "work_of_adhesion_J_per_m2": 2.69, "work_to_part_J_per_m2": 2.69, "work_to_part_before_sides_relax_J_per_m2": 5.5, "work_to_part_by_PET_MAD_J_per_m2": 2.0, "contact_angle_degrees": 94, "metal_surface_energy_J_per_m2": 2.91, "ceramic_surface_energy_mean_of_both_faces_J_per_m2": 1.33, "first_layer_above_highest_ceramic_atom_angstrom": 2.12, "first_layer_to_nearest_ceramic_atom": {"Ir–V": {"least_angstrom": 2.24, "mean_angstrom": 2.52}, "Ir–N": {"least_angstrom": 2.17, "mean_angstrom": 2.87}}, "in_the_top_angstrom_of_a_cell_of_the_bare_face": "1 N and 1 V", "area_angstrom2": 92.1, "film_principal_strains": [0.0674, -0.0316], "angle_as_laid_between_film_shortest_in_plane_bond_and_face_shortest_repeat_degrees": 13.0, "k_mesh": [3, 3, 1], "structure_relaxed_by_PET_MAD": {"cell_angstrom": [[2.894, 8.682, 0.0], [-8.682, 5.788, 0.0], [0.0, 0.0, 26.467]], "elements": ["V", "V", "V", "V", "V", "V", "V", "V", "V", "V", "V", "N", "N", "N", "N", "N", "N", "N", "N", "N", "N", "N", "V", "V", "V", "V", "V", "V", "V", "V", "V", "V", "V", "N", "N", "N", "N", "N", "N", "N", "N", "N", "N", "N", "V", "V", "V", "V", "V", "V", "V", "V", "V", "V", "V", "N", "N", "N", "N", "N", "N", "N", "N", "N", "N", "N", "V", "V", "V", "V", "V", "V", "V", "V", "V", "V", "V", "N", "N", "N", "N", "N", "N", "N", "N", "N", "N", "N", "Ir", "Ir", "Ir", "Ir", "Ir", "Ir", "Ir", "Ir", "Ir", "Ir", "Ir", "Ir", "Ir", "Ir", "Ir", "Ir", "Ir", "Ir", "Ir", "Ir", "Ir", "Ir", "Ir", "Ir", "Ir", "Ir", "Ir", "Ir", "Ir", "Ir", "Ir", "Ir", "Ir", "Ir", "Ir", "Ir", "Ir", "Ir", "Ir", "Ir", "Ir", "Ir", "Ir", "Ir", "Ir", "Ir", "Ir", "Ir", "Ir", "Ir", "Ir", "Ir", "Ir", "Ir", "Ir", "Ir"], "positions_angstrom": [[-4.327, 7.233, 5.735], [-4.327, 10.127, 5.735], [-4.327, 13.021, 5.735], [-1.433, 4.339, 5.735], [-1.433, 7.233, 5.735], [-1.433, 10.127, 5.735], [-4.327, 4.339, 5.735], [-7.221, 7.233, 5.735], [-7.221, 10.127, 5.735], [1.461, 7.233, 5.735], [-1.433, 1.445, 5.735], [-5.777, 8.681, 5.5], [-5.777, 11.575, 5.5], [-8.671, 5.787, 5.5], [-2.883, 5.787, 5.5], [-2.883, 8.681, 5.5], [-2.883, 11.575, 5.5], [-5.777, 5.787, 5.5], [0.011, 2.893, 5.5], [0.011, 5.787, 5.5], [0.011, 8.681, 5.5], [-2.883, 2.893, 5.5], [-5.788, 5.788, 7.63], [-5.788, 8.682, 7.63], [-5.788, 11.576, 7.63], [-2.894, 2.894, 7.63], [-2.894, 5.788, 7.63], [-2.894, 8.682, 7.63], [-2.894, 11.576, 7.63], [0.0, 0.0, 7.63], [0.0, 2.894, 7.63], [0.0, 5.788, 7.63], [0.0, 8.682, 7.63], [-4.341, 7.235, 7.63], [-4.341, 10.129, 7.63], [-4.341, 13.023, 7.63], [-1.447, 4.341, 7.63], [-1.447, 7.235, 7.63], [-1.447, 10.129, 7.63], [-4.341, 4.341, 7.63], [-7.235, 7.235, 7.63], [1.447, 4.341, 7.63], [1.447, 7.235, 7.63], [-1.447, 1.447, 7.63], [-4.36, 7.157, 9.797], [-4.4, 10.176, 9.736], [-4.309, 12.91, 9.706], [-1.479, 4.346, 9.85], [-1.325, 7.314, 9.616], [-1.472, 9.995, 9.693], [-4.291, 4.396, 9.797], [-7.226, 7.258, 9.755], [1.54, 4.318, 9.763], [1.367, 7.248, 9.728], [-1.309, 1.54, 9.703], [-5.747, 8.66, 9.711], [-5.801, 11.602, 9.715], [0.019, 0.015, 9.729], [-2.83, 5.828, 9.719], [-2.89, 8.657, 9.772], [-2.863, 11.552, 9.724], [-5.794, 5.767, 9.698], [0.04, 2.95, 9.709], [0.013, 5.795, 9.729], [0.049, 8.731, 9.754], [-2.891, 2.892, 9.696], [-5.846, 5.669, 12.232], [-5.689, 8.54, 12.222], [-5.789, 11.626, 12.245], [-2.84, 2.954, 11.707], [-2.943, 5.659, 11.718], [-2.822, 8.706, 12.104], [-2.945, 11.513, 12.162], [-8.755, 5.904, 12.051], [0.088, 2.987, 12.244], [0.081, 5.835, 12.226], [0.025, 8.721, 12.152], [-4.345, 7.156, 11.693], [-4.353, 10.092, 11.689], [-4.344, 12.984, 11.654], [-1.369, 4.362, 11.768], [-1.4, 7.243, 11.888], [-1.428, 10.118, 11.713], [-4.39, 4.301, 11.725], [-7.209, 7.249, 11.693], [-7.193, 10.167, 11.696], [1.452, 7.288, 11.683], [-1.396, 1.52, 11.65], [-7.756, 14.717, 14.365], [-8.452, 17.44, 14.415], [-11.167, 18.549, 14.367], [-5.174, 13.78, 14.285], [-6.388, 19.127, 14.373], [-9.042, 20.103, 14.425], [-11.71, 21.182, 14.415], [-5.817, 16.434, 14.402], [-7.098, 21.905, 14.065], [-9.733, 22.862, 14.353], [-3.645, 18.038, 14.373], [-10.675, 15.928, 14.239], [-10.316, 25.596, 14.365], [-4.233, 20.688, 14.409], [-6.716, 13.538, 16.605], [-7.36, 16.244, 16.621], [-10.018, 17.288, 16.598], [-12.701, 18.311, 16.604], [-5.28, 17.898, 16.609], [-7.956, 18.936, 16.608], [-10.646, 19.987, 16.625], [-4.64, 15.204, 16.603], [-5.907, 20.596, 16.59], [-8.551, 21.618, 16.56], [-11.28, 22.676, 16.635], [-6.506, 23.258, 16.522], [-9.162, 24.29, 16.574], [-3.203, 19.544, 16.626], [-5.618, 12.359, 18.753], [-6.238, 15.047, 18.753], [-8.926, 16.08, 18.753], [-11.613, 17.114, 18.753], [-4.171, 16.7, 18.753], [-6.858, 17.734, 18.753], [-9.546, 18.767, 18.753], [-12.233, 19.801, 18.753], [-4.791, 19.388, 18.753], [-7.479, 20.421, 18.753], [-10.166, 21.455, 18.753], [-5.412, 22.075, 18.753], [-8.099, 23.108, 18.753], [-10.786, 24.142, 18.753], [-7.823, 14.84, 20.966], [-8.443, 17.527, 20.966], [-11.131, 18.561, 20.966], [-5.136, 13.806, 20.966], [-6.376, 19.181, 20.966], [-9.064, 20.214, 20.966], [-11.751, 21.248, 20.966], [-5.756, 16.494, 20.966], [-6.996, 21.868, 20.966], [-9.684, 22.902, 20.966], [-3.689, 18.147, 20.966], [-10.51, 15.874, 20.966], [-10.304, 25.589, 20.966], [-4.309, 20.835, 20.966]]}, "structure_relaxed_by_DFT": {"cell_angstrom": [[2.894, 8.682, 0.0], [-8.682, 5.788, 0.0], [0.0, 0.0, 26.467]], "elements": ["V", "V", "V", "V", "V", "V", "V", "V", "V", "V", "V", "N", "N", "N", "N", "N", "N", "N", "N", "N", "N", "N", "V", "V", "V", "V", "V", "V", "V", "V", "V", "V", "V", "N", "N", "N", "N", "N", "N", "N", "N", "N", "N", "N", "V", "V", "V", "V", "V", "V", "V", "V", "V", "V", "V", "N", "N", "N", "N", "N", "N", "N", "N", "N", "N", "N", "V", "V", "V", "V", "V", "V", "V", "V", "V", "V", "V", "N", "N", "N", "N", "N", "N", "N", "N", "N", "N", "N", "Ir", "Ir", "Ir", "Ir", "Ir", "Ir", "Ir", "Ir", "Ir", "Ir", "Ir", "Ir", "Ir", "Ir", "Ir", "Ir", "Ir", "Ir", "Ir", "Ir", "Ir", "Ir", "Ir", "Ir", "Ir", "Ir", "Ir", "Ir", "Ir", "Ir", "Ir", "Ir", "Ir", "Ir", "Ir", "Ir", "Ir", "Ir", "Ir", "Ir", "Ir", "Ir", "Ir", "Ir", "Ir", "Ir", "Ir", "Ir", "Ir", "Ir", "Ir", "Ir", "Ir", "Ir", "Ir", "Ir"], "positions_angstrom": [[-4.327, 7.233, 5.735], [-4.327, 10.127, 5.735], [-4.327, 13.021, 5.735], [-1.433, 4.339, 5.735], [-1.433, 7.233, 5.735], [-1.433, 10.127, 5.735], [-4.327, 4.339, 5.735], [-7.221, 7.233, 5.735], [-7.221, 10.127, 5.735], [1.461, 7.233, 5.735], [-1.433, 1.445, 5.735], [-5.777, 8.681, 5.5], [-5.777, 11.575, 5.5], [-8.671, 5.787, 5.5], [-2.883, 5.787, 5.5], [-2.883, 8.681, 5.5], [-2.883, 11.575, 5.5], [-5.777, 5.787, 5.5], [0.011, 2.893, 5.5], [0.011, 5.787, 5.5], [0.011, 8.681, 5.5], [-2.883, 2.893, 5.5], [-5.788, 5.788, 7.63], [-5.788, 8.682, 7.63], [-5.788, 11.576, 7.63], [-2.894, 2.894, 7.63], [-2.894, 5.788, 7.63], [-2.894, 8.682, 7.63], [-2.894, 11.576, 7.63], [0.0, 0.0, 7.63], [0.0, 2.894, 7.63], [0.0, 5.788, 7.63], [0.0, 8.682, 7.63], [-4.341, 7.235, 7.63], [-4.341, 10.129, 7.63], [-4.341, 13.023, 7.63], [-1.447, 4.341, 7.63], [-1.447, 7.235, 7.63], [-1.447, 10.129, 7.63], [-4.341, 4.341, 7.63], [-7.235, 7.235, 7.63], [1.447, 4.341, 7.63], [1.447, 7.235, 7.63], [-1.447, 1.447, 7.63], [-4.354, 7.052, 9.745], [-4.364, 10.138, 9.664], [-4.319, 12.854, 9.674], [-1.543, 4.392, 9.752], [-1.34, 7.315, 9.639], [-1.492, 10.069, 9.674], [-4.254, 4.429, 9.72], [-7.315, 7.257, 9.667], [1.539, 4.308, 9.692], [1.313, 7.313, 9.674], [-1.313, 1.522, 9.642], [-5.761, 8.64, 9.717], [-5.824, 11.584, 9.724], [0.007, -0.018, 9.721], [-2.822, 5.858, 9.672], [-2.904, 8.652, 9.756], [-2.854, 11.554, 9.718], [-5.835, 5.751, 9.714], [0.01, 2.97, 9.721], [0.001, 5.806, 9.758], [0.016, 8.772, 9.735], [-2.884, 2.91, 9.684], [-5.819, 5.672, 12.123], [-5.74, 8.559, 12.112], [-5.795, 11.653, 12.119], [-2.878, 2.887, 11.979], [-2.968, 5.709, 11.688], [-2.887, 8.697, 12.006], [-2.923, 11.498, 12.087], [-8.761, 5.914, 12.04], [0.045, 2.999, 12.121], [0.037, 5.806, 12.076], [-0.004, 8.71, 12.078], [-4.391, 7.155, 11.642], [-4.36, 10.096, 11.621], [-4.351, 12.972, 11.613], [-1.427, 4.338, 11.673], [-1.432, 7.243, 11.87], [-1.437, 10.125, 11.656], [-4.383, 4.278, 11.622], [-7.24, 7.242, 11.63], [-7.208, 10.162, 11.636], [1.436, 7.304, 11.619], [-1.426, 1.526, 11.592], [-7.786, 14.651, 14.281], [-8.482, 17.351, 14.213], [-11.269, 18.495, 14.279], [-5.25, 13.705, 14.221], [-6.397, 19.02, 14.265], [-9.164, 20.062, 14.303], [-11.762, 21.122, 14.304], [-5.882, 16.36, 14.314], [-7.09, 21.768, 14.031], [-9.814, 22.813, 14.254], [-3.748, 17.969, 14.274], [-10.772, 15.847, 14.179], [-10.397, 25.527, 14.245], [-4.326, 20.645, 14.28], [-6.8, 13.49, 16.488], [-7.44, 16.201, 16.5], [-10.096, 17.237, 16.469], [-12.793, 18.256, 16.483], [-5.356, 17.842, 16.496], [-8.035, 18.888, 16.465], [-10.73, 19.94, 16.505], [-4.704, 15.139, 16.479], [-6.012, 20.563, 16.452], [-8.635, 21.556, 16.439], [-11.386, 22.638, 16.508], [-6.601, 23.23, 16.408], [-9.259, 24.244, 16.462], [-3.296, 19.494, 16.494], [-5.708, 12.318, 18.632], [-6.328, 15.005, 18.632], [-9.015, 16.039, 18.632], [-11.702, 17.072, 18.632], [-4.261, 16.659, 18.632], [-6.948, 17.692, 18.632], [-9.635, 18.726, 18.632], [-12.322, 19.76, 18.632], [-4.881, 19.346, 18.632], [-7.568, 20.38, 18.632], [-10.255, 21.413, 18.632], [-5.501, 22.034, 18.632], [-8.188, 23.067, 18.632], [-10.875, 24.101, 18.632], [-7.913, 14.798, 20.845], [-8.533, 17.486, 20.845], [-11.22, 18.519, 20.845], [-5.225, 13.765, 20.845], [-6.466, 19.14, 20.845], [-9.153, 20.173, 20.845], [-11.84, 21.207, 20.845], [-5.845, 16.452, 20.845], [-7.086, 21.827, 20.845], [-9.773, 22.86, 20.845], [-3.778, 18.106, 20.845], [-10.6, 15.832, 20.845], [-10.393, 25.548, 20.845], [-4.398, 20.793, 20.845]]}, "notes_on_the_results": {"warnings": ["The ceramic's highest atom, from which the height is taken, is one V that stands 0.21 Å higher than the top of the bare face. It needn't have risen alone."]}, "run_times": ["search of a film's placings with PET-MAD (144 atoms): 165 s on 16 vCPUs (AMD EPYC).", "r²SCAN+rVV10 relaxation of a slab, 6 runs (56 to 144 atoms): 41 to 1,896 s each on 16 vCPUs (AMD EPYC, Intel Xeon)."]}